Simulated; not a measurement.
{"material": "amorphous Si₈₃Ca₁₇ oxynitride with 5% N", "family": "silicate glasses and oxynitrides", "design": {"base": "Si", "second": "Ca", "second_percent": 17, "third": null, "third_percent": 0, "fourth": null, "fourth_percent": 0, "nitrogen": 5}, "nominal_atomic_percent": {"Ca": 6.1, "N": 3.2, "O": 60.89, "Si": 29.8}, "method": "One cell of this glass, which learned potentials quenched from the melt and DFT then relaxed. One cell's values scatter about the glass's. Springs kept the hot anions from pairing. So fast a quench leaves more disorder than a real glass has, and the composition may really crystallise or unmix. VASP then calculated the cells in r²SCAN+rVV10 at one k-point, without spin. A cell counts as relaxed if no force is over 0.15 eV/Å. A learned potential proposes how the ions follow a strain or a field, and directions in which it slides are pinned. That can leave one cell's modulus a fifth too high. The moduli are Voigt's averages, an upper bound. Neighbours are counted within 1.32 times the cation's usual distance to its three nearest anions, and their means are over the cations. The mean bond length averages each kind of bond's median. The formation energy is from the elements' crystals and molecules, whose runs had their own cutoff and k-meshes, with no correction. The electrons' responses are plain r²SCAN's. The spectrum is of independent electrons on a finer mesh, with the empty bands raised by HSE06's shift. Tauc's line is fitted where α is 30,000 to 200,000 per cm, and no gap is given where it ends well below the cells' lowest transitions. The index is at 633 nm, from ε∞ in a finite field, with that spectrum's dispersion.", "check_against_measurements": {"summary": "Against measurements on dense films and bulk glasses of oxides and oxynitrides, this method's mean error, and its root-mean-square error in a change, were: density 1% low and 5% (45 cases); Young's modulus 18% low and 21% (29 cases); index 1% high and 3% (34 cases); dielectric constant κ 3% low and 37% (76 cases); Tauc gap 13% low and 23% (31 cases, and 1 with no value). Over amorphous materials of all sorts, they were 1% high and 2% for 50 bond lengths, and 1% high and 13% for 53 coordination numbers. No formation energy or thermal conductivity was compared.", "properties": {"density": {"bar": "met", "least_change_taken_as_resolved": "12%"}, "Young's modulus": {"bar": "missed, with an error in a change of 21% (23% among films), against a bar of 11% and 64% for predicting no change", "least_change_taken_as_resolved": "26%"}, "refractive index": {"bar": "missed, with an error in a change of 4.1% among films, against a bar of 3.5% and 19% for predicting no change", "least_change_taken_as_resolved": "7%"}, "dielectric constant κ": {"bar": "missed, with an error in a change of 37% (45% among films), against a bar of 15% and 90% for predicting no change", "least_change_taken_as_resolved": "45%"}, "Tauc gap": {"bar": "missed, with an error in a change of 23%, against a bar of 9% and 39% for predicting no change", "least_change_taken_as_resolved": "26%"}, "mean bond length": {"bar": "missed, with an error in a change of 2.7% among films, against a bar of 2% and 22% for predicting no change", "least_change_taken_as_resolved": "4%"}, "mean coordination number": {"bar": "missed, with an error in a change of 13% (15% among films), against a bar of 10% and 69% for predicting no change", "least_change_taken_as_resolved": "17%"}}}, "atoms_in_the_cell": {"Ca": 6, "N": 2, "O": 61, "Si": 29}, "density_g_per_cm3": 2.427, "youngs_modulus_gpa": 72.776, "mean_coordination": 4.2, "mean_bond_length_angstrom": 1.804, "formation_energy_ev_per_atom": -2.95, "static_dielectric_constant": 5.552, "refractive_index": 1.535, "tauc_gap_ev": 6.543, "bulk_modulus_gpa": 39.967, "shear_modulus_gpa": 30.412, "electronic_dielectric_constant": 2.327, "hse06_gap_between_levels_at_gamma_ev": 5.248, "failures": [], "structure_from_the_learned_potential": {"cubic_cell_side_angstrom": 11.223, "positions_angstrom": {"Ca": [[8.82, 4.027, 8.852], [1.427, 3.414, 7.782], [5.447, 8.869, 10.433], [9.81, 8.616, 10.885], [0.682, 7.02, 2.531], [4.126, 8.913, 7.6]], "N": [[6.506, 1.343, 4.172], [0.591, 4.979, 1.201]], "O": [[6.421, 1.182, 9.916], [8.8, 5.5, 3.067], [10.237, 0.315, 7.037], [3.2, 8.86, 9.904], [10.643, 0.785, 9.55], [1.784, 2.574, 0.601], [9.098, 4.916, 0.497], [5.654, 10.248, 8.735], [2.711, 4.017, 2.64], [7.368, 6.81, 1.382], [8.545, 9.687, 1.09], [10.485, 9.595, 8.704], [8.565, 1.806, 5.759], [7.936, 5.866, 7.386], [8.252, 11.044, 8.722], [4.147, 0.802, 2.838], [3.706, 5.303, 4.583], [8.628, 7.999, 8.476], [8.72, 8.938, 3.778], [6.6, 3.38, 0.121], [7.089, 3.519, 7.617], [2.568, 2.351, 9.256], [0.811, 9.799, 0.021], [1.92, 0.002, 1.889], [2.414, 8.116, 1.169], [7.322, 8.065, 6.113], [6.417, 0.91, 7.088], [10.288, 4.099, 4.567], [7.714, 4.368, 5.118], [1.665, 3.697, 5.062], [6.004, 7.574, 8.487], [10.828, 9.934, 2.375], [4.23, 7.587, 5.55], [4.157, 10.061, 1.128], [11.179, 1.766, 5.25], [3.584, 8.99, 3.478], [7.052, 1.166, 1.424], [8.701, 1.965, 10.777], [10.813, 0.848, 0.859], [9.97, 7.213, 1.366], [8.805, 0.239, 3.112], [4.069, 2.701, 4.615], [1.723, 5.423, 8.558], [10.324, 2.968, 7.478], [9.76, 8.841, 6.197], [0.919, 7.52, 10.232], [5.702, 5.492, 6.187], [8.456, 2.874, 3.001], [10.591, 5.603, 9.833], [3.745, 1.076, 0.137], [4.034, 3.621, 11.165], [7.727, 10.545, 5.578], [5.856, 6.52, 3.673], [2.694, 9.487, 6.048], [5.338, 3.03, 2.37], [5.256, 5.35, 1.33], [5.05, 7.84, 1.502], [10.775, 3.217, 10.565], [11.114, 7.205, 7.838], [1.691, 7.488, 4.371], [0.525, 2.734, 2.841]], "Si": [[9.147, 9.964, 2.532], [7.731, 1.416, 2.904], [10.292, 1.695, 10.82], [3.01, 2.422, 10.749], [10.046, 1.797, 6.419], [8.781, 4.158, 3.955], [7.064, 4.69, 6.576], [4.929, 6.245, 5.002], [0.491, 10.795, 1.313], [8.832, 6.126, 1.587], [3.472, 0.272, 1.49], [9.85, 11.087, 8.504], [3.059, 3.915, 4.216], [1.391, 3.622, 1.751], [7.242, 0.864, 5.689], [7.145, 1.865, 11.182], [6.645, 0.248, 8.578], [2.861, 8.417, 4.9], [8.367, 9.091, 5.366], [5.029, 1.946, 3.542], [5.923, 6.589, 2.067], [0.618, 6.39, 9.06], [1.948, 8.62, 10.84], [5.262, 3.805, 0.947], [10.035, 8.369, 7.705], [7.323, 7.381, 7.635], [10.677, 4.725, 0.027], [0.293, 3.066, 4.387], [3.755, 8.716, 1.941]]}}, "structure_relaxed_by_dft": {"cubic_cell_side_angstrom": 11.21, "positions_angstrom": {"Ca": [[8.84, 4.019, 8.832], [1.489, 3.395, 7.735], [5.452, 8.838, 10.43], [9.794, 8.593, 10.844], [0.659, 6.998, 2.563], [4.085, 8.938, 7.611]], "N": [[6.504, 1.342, 4.165], [0.595, 4.983, 1.201]], "O": [[6.41, 1.211, 9.894], [8.824, 5.501, 3.061], [10.237, 0.302, 7.022], [3.21, 8.847, 9.911], [10.631, 0.787, 9.54], [1.78, 2.56, 0.598], [9.086, 4.922, 0.484], [5.647, 10.239, 8.744], [2.714, 3.989, 2.633], [7.357, 6.8, 1.39], [8.524, 9.668, 1.058], [10.481, 9.577, 8.684], [8.574, 1.8, 5.738], [7.92, 5.863, 7.376], [8.243, 11.04, 8.71], [4.131, 0.798, 2.852], [3.715, 5.309, 4.551], [8.618, 7.996, 8.455], [8.675, 8.919, 3.75], [6.589, 3.398, 0.128], [7.116, 3.501, 7.607], [2.567, 2.33, 9.241], [0.806, 9.788, 0.014], [1.908, 11.206, 1.893], [2.392, 8.107, 1.179], [7.296, 8.054, 6.1], [6.41, 0.915, 7.08], [10.275, 4.085, 4.581], [7.695, 4.376, 5.103], [1.663, 3.705, 5.052], [5.991, 7.567, 8.49], [10.802, 9.902, 2.364], [4.214, 7.579, 5.575], [4.146, 10.046, 1.14], [11.187, 1.745, 5.231], [3.571, 8.971, 3.496], [7.04, 1.17, 1.416], [8.69, 1.983, 10.762], [10.784, 0.842, 0.862], [9.965, 7.219, 1.35], [8.799, 0.236, 3.086], [4.069, 2.707, 4.625], [1.734, 5.408, 8.527], [10.345, 2.957, 7.461], [9.74, 8.817, 6.166], [0.925, 7.51, 10.201], [5.679, 5.466, 6.201], [8.45, 2.878, 2.989], [10.585, 5.6, 9.812], [3.749, 1.077, 0.148], [4.019, 3.624, 11.162], [7.723, 10.534, 5.571], [5.867, 6.54, 3.7], [2.659, 9.479, 6.052], [5.335, 3.019, 2.372], [5.237, 5.347, 1.374], [5.035, 7.833, 1.517], [10.77, 3.221, 10.553], [11.102, 7.186, 7.81], [1.694, 7.445, 4.38], [0.515, 2.737, 2.829]], "Si": [[9.119, 9.941, 2.509], [7.722, 1.417, 2.895], [10.279, 1.701, 10.808], [3.008, 2.415, 10.735], [10.054, 1.783, 6.403], [8.775, 4.158, 3.951], [7.057, 4.678, 6.571], [4.926, 6.246, 5.018], [0.479, 10.779, 1.312], [8.828, 6.127, 1.581], [3.462, 0.273, 1.5], [9.846, 11.073, 8.492], [3.062, 3.917, 4.209], [1.387, 3.621, 1.741], [7.24, 0.867, 5.681], [7.135, 1.882, 11.165], [6.633, 0.257, 8.571], [2.843, 8.4, 4.914], [8.341, 9.075, 5.343], [5.023, 1.942, 3.549], [5.915, 6.592, 2.09], [0.624, 6.374, 9.032], [1.941, 8.608, 10.831], [5.248, 3.81, 0.958], [10.028, 8.357, 7.676], [7.306, 7.377, 7.626], [10.67, 4.729, 0.026], [0.296, 3.058, 4.379], [3.735, 8.704, 1.955]]}}, "run_times": ["melt and quench on the learned potential PET-MAD-S 1.6 (with VASP's single points, to correct its pressure), 6 runs (98 to 103 atoms): 3,470 to 3,994 s each on 4 vCPUs (Intel Xeon).", "r²SCAN+rVV10 relaxation in VASP, 6 runs (98 to 103 atoms): 369 to 1,086 s each on 16 vCPUs (AMD EPYC, Intel Xeon).", "r²SCAN response to a field in VASP, 4 runs (98 to 103 atoms): 937 to 1,931 s each on 16 vCPUs (AMD EPYC, Intel Xeon).", "r²SCAN+rVV10 force constants in VASP, 4 runs (98 to 103 atoms): 403 to 734 s each on 16 vCPUs (AMD EPYC, Intel Xeon).", "r²SCAN+rVV10 elastic constants in VASP, 6 runs (98 to 103 atoms): 908 to 1,340 s each on 16 vCPUs (AMD EPYC, Intel Xeon).", "HSE06 levels in VASP, 4 runs (98 to 103 atoms): 161 to 238 s each on 16 vCPUs (AMD EPYC, Intel Xeon).", "r²SCAN optical spectrum in VASP, 4 runs (98 to 103 atoms): 425 to 899 s each on 16 vCPUs (AMD EPYC, Intel Xeon).", "r²SCAN response to a field in VASP (again, by damped steps, as the Born charges had missed their sum rule), 2 runs (98 to 100 atoms): 1,689 to 3,032 s each on 16 vCPUs (AMD EPYC)."]}